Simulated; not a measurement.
{"formula": "HfRhPtCu", "space_group": "Pmmm", "property": "relaxed structure and formation energy", "method": {"name": "r²SCAN", "program": "dft", "known_error": "On alloys and other crystals with few anions or none in our tests, it missed measured formation enthalpies by 0.05 eV per atom and volumes by 1.5% on average. Its competing phases and elements may have used any of our builds. Put on one zero, their energies agreed within 0.13 meV per atom in nine of ten, but about one magnetic run in fifty ended in another state."}, "notes": ["A learned potential took the relaxation's first steps, and DFT finished it. No distortion of lower symmetry was looked for, except any that an order of spins or orbitals brings, so the crystal may be unstable against one.", "The values with spin–orbit coupling rest on a further run, with no atom moved. All the others leave it out.", "The hull is built from a list of measured and predicted phases of these elements, in the same method. Most of those were relaxed by a learned potential and then loosely by DFT, which in a few left the potential's cell as it was.", "In our tests the cohesive energies of 22 transition metals missed by 0.4 eV per atom on average, and a compound carries its elements' errors in proportion.", "The states at the Fermi level are averaged over about 0.1 eV.", "The formation energy is relative to hcp Hf, fcc Rh, fcc Pt and fcc Cu.", "Our list of phases has no other structure of this formula, so none was compared."], "values": {"formation_energy_eV_per_atom": -0.847, "energy_above_hull_meV_per_atom": 0, "cohesive_energy_eV_per_atom": 6.19, "band_gap_eV": 0.0, "states_at_fermi_level_per_eV_per_atom": 0.15, "unenhanced_sommerfeld_coefficient_mJ_per_K2_per_mol_of_atoms": 0.34, "density_g_per_cm3": 14.98, "volume_Å3_per_atom": 14.97, "magnetic_order": "none", "formation_energy_with_spin_orbit_eV_per_atom": -0.841, "band_gap_with_spin_orbit_eV": 0.0, "states_at_fermi_level_with_spin_orbit_per_eV_per_atom": 0.15, "dimensions_of_bonding": 3, "is_polar": false, "nearest_neighbours_Å": {"Hf–Rh": 2.7, "Pt–Cu": 2.7}, "neighbours": {"Hf": "4 Rh at 2.70 Å, 4 Pt at 2.76 Å and 4 Cu at 2.86 Å [cuboctahedron]", "Rh": "4 Hf at 2.70 Å, 4 Cu at 2.76 Å and 4 Pt at 2.86 Å [cuboctahedron]", "Pt": "4 Cu at 2.70 Å, 4 Hf at 2.76 Å and 4 Rh at 2.86 Å [cuboctahedron]", "Cu": "4 Pt at 2.70 Å, 4 Rh at 2.76 Å and 4 Hf at 2.86 Å [cuboctahedron]"}, "shortest_distances_of_other_pairs_Å": {"Hf–Hf": 3.67, "Rh–Rh": 3.67, "Pt–Pt": 3.67, "Cu–Cu": 3.67}, "lowest_mixture_of_other_formulas": [{"formula": "HfPt2Cu", "space_group": "I4/mmm", "share_of_atoms": 0.5, "formation_energy_eV_per_atom": -0.923, "structure_is_from": "OQMD"}, {"formula": "HfRh2Cu", "space_group": "P4/mmm", "share_of_atoms": 0.5, "formation_energy_eV_per_atom": -0.692, "structure_is_from": "Alexandria"}], "energy_above_that_mixture_meV_per_atom": -40}, "structure": {"cell": {"a": 3.669, "b": 3.957, "c": 4.122}, "sites": [["Hf", "1a", 0, 0, 0], ["Rh", "1f", 0.5, 0.5, 0], ["Pt", "1d", 0.5, 0, 0.5], ["Cu", "1g", 0, 0.5, 0.5]], "relaxed_in": "r²SCAN", "before_relaxation": {"source": "a calculated one from the Alexandria database", "space_group": "Pmmm", "cell": {"a": 3.702, "b": 3.982, "c": 4.163}, "sites": [["Hf", "1a", 0, 0, 0], ["Rh", "1f", 0.5, 0.5, 0], ["Pt", "1d", 0.5, 0, 0.5], ["Cu", "1g", 0, 0.5, 0.5]]}}, "notes_on_the_results": {"notes": ["The relaxed crystal is itself among the listed phases, one from Alexandria.", "No lower state came from starting with parallel spins.", "Its electrons could fill whole bands, but these overlap the next by at least 1.50 eV."]}, "run_times": {"relaxation_and_ground_state": ["The learned potential PET-MAD, first guess at the structure, which DFT may not use (4 atoms): 15 s on 4 vCPUs (AMD EPYC).", "r²SCAN single point, 4 runs (4 atoms): from 7 s (150 k-points, spin-polarised) to 12 s (504 k-points, spin-polarised, light settings) on 4 vCPUs (AMD EPYC), summing to 36 s.", "r²SCAN relaxation (4 atoms, 640 k-points, 5 steps): 17 s on 4 vCPUs (AMD EPYC).", "r²SCAN relaxation (4 atoms, 3,432 k-points, 5 steps): 18 s on 16 vCPUs (AMD EPYC).", "r²SCAN single point with band energies (4 atoms, 720 k-points, bands at 564 k-points): 18 s on 4 vCPUs (AMD EPYC).", "r²SCAN single point with density of states (4 atoms, 2,662 k-points): 33 s on 4 vCPUs (AMD EPYC).", "r²SCAN+SOC single point with density of states (4 atoms, 2,662 k-points): 26 s on 16 vCPUs (AMD EPYC).", "Together these used 20 vCPU-minutes."]}}